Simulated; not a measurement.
{"formula": "AgInSeS", "space_group": "Cc", "property": "point defect", "of": {"defect": "In on Ag's site"}, "method": {"name": "r²SCAN+rVV10 supercell at one k-point, searched from several starting structures in PBEsol, corrected for its size, and set against HSE06's band edges", "program": "VASP 6.6.1, with our DFT code for the band edges and the permittivity, and pydefect 0.10.1 for the correction", "known_error": "This sort of defect wasn't checked systematically, but donors' levels deeper than 0.1 eV were 0.4 eV from measured ones on average, and anion vacancies' 0.6 eV; formation energies were 0.5 eV off for Schottky and Frenkel pairs, nearly all in halides, and a like calculation of neutral oxygen vacancies was 0.8 eV off."}, "notes": ["Charges from +2 to 0 were calculated, in a supercell of 48 atoms whose images lie 11.1 Å apart. There, at one mean-value k-point, away from Γ, VASP relaxed eleven defect structures with PBEsol, and then, with r²SCAN+rVV10, the best at each charge that the defect held. A relaxation stops, often at its first step in the second functional, once it is predicted to gain under 4 meV more in the first or 8 meV in the second, and that gain is counted. One that runs out of steps may have up to 50 meV left. The size correction (after Kumagai and Oba) uses a static permittivity of 10.2 to 11.0 by axis.", "The remaining notes are on the crystal's structure and ground state.", "r²SCAN+rVV10 puts Cu's and Ag's filled d levels too high, so such a compound's gap is typically 0.6 to 1.1 eV too narrow, and can close."], "caution": "Some of these results are doubtful; see the notes after them.", "structure": {"cell": {"a": 8.453, "b": 8.481, "c": 7.111, "beta": 126.01}, "sites": [["Ag", "4a", 0, 0.1519, 0], ["In", "4a", 0.0113, 0.3753, 0.504], ["Se", "4a", 0.1328, 0.1187, 0.746], ["S", "4a", 0.1329, 0.3884, 0.2602]], "relaxed_in": "r²SCAN+rVV10", "starting_structure": "a calculated one from the Open Quantum Materials Database"}, "values": {"host_band_gap_eV": 1.22, "stable_charges": [2, 1, 0], "further_charges_may_be_stable": true, "transition_levels": [{"charges": "+2/+1", "above_valence_band_eV": 1.16, "below_conduction_band_eV": 0.06, "kind": "shallow donor"}, {"charges": "+1/0", "above_valence_band_eV": 1.21, "below_conduction_band_eV": 0.01, "kind": "shallow donor"}], "formation_energy_with_fermi_level_at_valence_band_top_eV": {"+2": -0.57, "+1": 0.59, "0": 1.8}, "formation_energy_with_fermi_level_in_mid_gap_eV": 0.65, "growth_for_these_energies": {"favours_the_defect": "most", "chemical_potentials_from_elements_at_0_K_eV": {"In": -1.25, "Ag": 0.0}, "in_equilibrium_with": ["elemental Ag", "solid AgIn₅S₈ from the Materials Project", "solid AgInSe₂ from the Materials Project"]}, "opposite_growth": {"chemical_potentials_from_elements_at_0_K_eV": {"In": -1.73, "Ag": -0.16}, "in_equilibrium_with": ["solid Ag₂Se from the Materials Project", "solid AgIn₅S₈ from the Materials Project", "solid AgSe₂ (structure by analogy)"], "adds_to_formation_energy_eV": 0.32}}, "ground_state": {"method": "r²SCAN+rVV10", "program": "our DFT code", "energy_above_hull_meV_per_atom": 5, "magnetic_order": "none"}, "notes_on_the_results": {"notes": ["Aligned by the mean electrostatic potential, HSE06's valence-band top lies 0.39 eV below r²SCAN+rVV10's, and its conduction-band bottom 0.23 eV above r²SCAN+rVV10's, whose gap is 0.60 eV with the supercell's settings. Unless it is said below, a deep level stays put while those edges move, so its depth changes by that edge's shift.", "The level (+2/+1) is shallow: no deeper state of its electron was found by a search that began in PBEsol, and a hydrogen-like model with a calculated band mass of 0.12 free-electron masses binds it by roughly 0.06 eV. The level (+1/0) is shallow: no deeper state of its electron was found by a search that began in PBEsol, and a hydrogen-like model with a calculated band mass of 0.12 free-electron masses binds it by roughly 0.015 eV.", "At a charge of +2, it has 2 S at 2.51 Å and 2 Se at 2.62 Å, where Ag had 2 S at 2.50 to 2.54 Å and 2 Se at 2.64 to 2.70 Å.", "At a charge of 0 it or the atoms near it can rearrange, but the best such structure that was found misses being stable by 0.04 eV where it comes nearest: it has 2 S at 2.77 to 2.82 Å, 2 Se at 2.91 to 3.30 Å and 1 Ag at 3.08 Å, where Ag had 2 S at 2.50 to 2.54 Å and 2 Se at 2.64 to 2.70 Å, and lies 0.9 Å off the site.", "These energies put the crystal 5 meV per atom above its competing phases of other formulas, which is within the functional's error, so it is taken as level with them, which narrows the chemical potentials' range or fixes them.", "No run was made at a negative charge, since the search stops where PBEsol shows no level of the defect's own for more electrons, so such a state isn't ruled out.", "With the Fermi level less than 0.28 eV above the valence-band top its energy is below zero, so it would form until it had pushed the Fermi level back.", "Places off the site weren't searched at a charge of +2, and so small an ion may lie lower at one. Only the nearest neighbours are listed, so longer bonds may be left out."]}, "run_times": {"this_property": ["Our DFT code, r²SCAN single point, 2 runs (8 atoms): 11 s (48 k-points) and 23 s (200 k-points) on 4 vCPUs (AMD EPYC).", "Our DFT code, r²SCAN single point with band energies (8 atoms, 120 k-points, bands at 172 k-points): 20 s on 16 vCPUs (AMD EPYC).", "Our DFT code, r²SCAN single point with band energies, 2 runs (8 atoms): 12 s (100 k-points, bands at 4 k-points) and 19 s (120 k-points, bands at 5 k-points) on 4 vCPUs (AMD EPYC).", "Our DFT code, HSE06 single point with band energies (8 atoms, 75 k-points, bands at 1 k-point): 78 s on 16 vCPUs (AMD EPYC).", "Our DFT code, r²SCAN DFPT Γ-point phonons, permittivity and Born charges with their ground state (8 atoms, 200 k-points, further k-points of its own for the field's response): 2.6 min on 16 vCPUs (AMD EPYC).", "pydefect, finite-size charge corrections, 11 runs: 2 to 3 s each on 4 vCPUs, summing to 24 s.", "Its runs, timed or not, include those on the perfect crystal, and any on an element, but not those behind its hull of competing phases."]}}